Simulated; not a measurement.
{"formula": "Y4C2SeS", "space_group": "P-6m2", "property": "orbital make-up of the electronic states", "method": {"name": "r²SCAN, with Löwdin's projections of the states", "program": "our DFT code", "known_error": "In our tests on 61 crystals, our DFT code and VASP agreed within 0.05 eV on a centre and 1 point on a share nine times in ten, but another choice of orbitals often changes a share by 10 to 60% of itself, and typically moves a centre by 0.1 eV, or by 0.3 for an early metal's d and 0.7 for a metal's p."}, "notes": ["Our DFT code projects the states on free atoms' orbitals, made orthogonal by Löwdin's method, and our own script averages over energy, so counts and shares are approximate.", "A shell's centre is the mean energy of the middle 80% of its filled states, over all its element's atoms, and its marks are the means around their 10% and 90% points. Its count includes its share of the bonds, so a formally empty shell has one too.", "Energies are from the valence-band top, and states are counted down to −17 eV. A shell may have gaps between its marks, so its centre is a mean and needn't be a level. Weight in a distant band can pull a mark far out, and the centre too.", "The shares of the highest filled and the lowest empty state are means over any states that are degenerate with them. Those within 0.3 eV can differ, since a flatter band nearby can outweigh that state.", "The rest of the states lies in shells that aren't named, such as most elements' outer s, or in no orbital, as between the atoms. Most metals' empty p shells aren't projected on, so their neighbours' counts and shares take in part of that weight.", "The d shell of Y is wide enough to take in part of the neighbours' states, so its weight in the filled states can be too high.", "These states are calculated without spin–orbit coupling, which would split Se 4p."], "caution": "The crystal's structure or ground state is in some doubt; see the notes after the results.", "structure": {"cell": {"a": 3.738, "c": 13.078}, "sites": [["Y", "2g", 0, 0, 0.3564], ["Y", "2h", "1/3", "2/3", 0.1523], ["C", "2i", "2/3", "1/3", 0.2542], ["Se", "1a", 0, 0, 0], ["S", "1d", "1/3", "2/3", 0.5]], "relaxed_in": "r²SCAN", "starting_structure": "a calculated one from the Open Quantum Materials Database"}, "values": {"filled_shells": {"Y 4d": {"electrons_per_atom": 1.8, "centre_eV": null, "lower_mark_eV": null, "upper_mark_eV": -0.7}, "C 2p": {"electrons_per_atom": 3.4, "centre_eV": -1.09, "lower_mark_eV": -1.9, "upper_mark_eV": -0.6}, "Se 4p": {"electrons_per_atom": 4.7, "centre_eV": -3.09, "lower_mark_eV": -4.3, "upper_mark_eV": -1.5}, "S 3p": {"electrons_per_atom": 4.8, "centre_eV": -3.53, "lower_mark_eV": -4.5, "upper_mark_eV": -2.1}}, "shares_within_0.3_eV_of_the_valence_band_top_percent": {"C 2p": 47, "Se 4p": 23, "Y 4d": 20, "S 3p": 8, "the rest": 2}, "shares_within_0.3_eV_of_the_conduction_band_bottom_percent": {"Y 4d": 91, "C 2p": 3, "Se 4p": 1, "S 3p": 1, "the rest": 3}, "shares_of_the_highest_filled_state_percent": {"C 2p": 48, "Se 4p": 27, "Y 4d": 12, "S 3p": 12, "the rest": 2}, "shares_of_the_lowest_empty_state_percent": {"Y 4d": 96, "the rest": 3}}, "ground_state": {"method": "r²SCAN", "program": "our DFT code", "energy_above_hull_meV_per_atom": 22, "magnetic_order": "none"}, "notes_on_the_results": {"notes": ["Part of Y 4d lies far down, among the s bands, which pull its lower mark down to −9.4 eV, and can pull its centre too, which comes out at −2.68 eV, so neither is given as a value.", "The remaining notes are on the crystal's structure and ground state.", "In r²SCAN, a gap as narrow as this crystal's is often half the real one, or less."]}, "run_times": {"this_property": ["Our DFT code, r²SCAN single point with density of states (8 atoms, 243 k-points, 1,445-point k-mesh for the density of states): 10 s on 16 vCPUs (AMD EPYC)."]}}